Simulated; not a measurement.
{"formula": "Sr2BN2F", "space_group": "Pnma", "property": "dielectric response", "method": {"name": "r²SCAN perturbation theory, at 0 K", "program": "dft", "known_error": "In our tests against measurements, in r²SCAN, electronic permittivities of main-group and closed-shell compounds were typically 4% too high (65 crystals), and static ones under 20 were 4% off (85, mostly measured at room temperature)."}, "notes": ["The indices and the reflectance, at normal incidence, hold well below the gap and above the vibrations, and the polarisability is by Clausius and Mossotti's relation. A single permittivity is a mean over directions, and the single index and the reflectance follow from the mean electronic permittivity. The principal indices are listed lowest first, and the birefringence is their spread.", "Tensors have x along a and y in the plane of a and b, and a Born tensor is that of the atom at its site's listed position, with a row for each direction of the field. An element's sites are numbered in the structure's order.", "The listed frequencies are harmonic, at Γ and transverse, with each degenerate set given once. Stability away from Γ wasn't calculated.", "The remaining notes are on the crystal's structure and ground state.", "The gap in r²SCAN is typically 20 to 30% too narrow, by our tests."], "structure": {"cell": {"a": 9.865, "b": 3.908, "c": 10.197}, "sites": [["Sr", "4c", 0.0262, 0.25, 0.1616], ["Sr", "4c", 0.1767, 0.25, 0.5201], ["B", "4c", 0.2289, 0.25, 0.8276], ["N", "4c", 0.1472, 0.25, 0.9337], ["N", "4c", 0.3173, 0.25, 0.7293], ["F", "4c", 0.4538, 0.25, 0.1005]], "relaxed_in": "r²SCAN", "starting_structure": "a measured one from the Crystallography Open Database"}, "values": {"static_permittivity": 9.76, "electronic_permittivity": 3.38, "ionic_permittivity": 6.39, "refractive_index": 1.84, "principal_refractive_indices": [1.775, 1.825, 1.91], "birefringence": 0.136, "reflectance_below_the_gap": 0.087, "electronic_polarisability_Å3_per_formula_unit": 10.4, "static_permittivity_tensor": [[9.53, 0, 0], [0, 9.37, 0], [0, 0, 10.4]], "electronic_permittivity_tensor": [[3.33, 0, 0], [0, 3.15, 0], [0, 0, 3.65]], "born_charges_e": [{"site": "Sr1", "mean": 2.53, "tensor": [[2.64, 0, 0.05], [0, 2.47, 0], [0.01, 0, 2.49]]}, {"site": "Sr2", "mean": 2.4, "tensor": [[2.2, 0, -0.13], [0, 2.45, 0], [0.06, 0, 2.55]]}, {"site": "B", "mean": 0.77, "tensor": [[0.95, 0, -1.62], [0, -0.32, 0], [-1.66, 0, 1.68]]}, {"site": "N1", "mean": -2.21, "tensor": [[-2.23, 0, 0.72], [0, -1.65, 0], [0.79, 0, -2.75]]}, {"site": "N2", "mean": -2.13, "tensor": [[-2.1, 0, 0.81], [0, -1.63, 0], [0.84, 0, -2.66]]}, {"site": "F", "mean": -1.36, "tensor": [[-1.46, 0, -0.19], [0, -1.31, 0], [-0.06, 0, -1.31]]}], "infrared_active_frequencies_cm-1": [80, 84, 102, 122, 144, 153, 158, 203, 207, 211, 215, 228, 229, 240, 247, 247, 292, 324, 345, 352, 608, 625, 625, 1070, 1072, 1728, 1738], "permittivity_that_each_adds": [0.02, 0.0, 0.0, 0.02, 0.0, 0.01, 0.02, 0.44, 1.12, 1.48, 1.4, 0.86, 0.31, 0.17, 0.25, 0.07, 0.07, 0.01, 0.0, 0.0, 0.02, 0.0, 0.01, 0.0, 0.0, 0.07, 0.04], "other_optical_frequencies_cm-1": [33, 57, 78, 86, 87, 93, 95, 103, 115, 120, 152, 155, 166, 192, 200, 207, 211, 212, 224, 231, 234, 235, 239, 241, 241, 248, 261, 264, 267, 273, 303, 322, 339, 608, 608, 609, 623, 630, 1070, 1072, 1715, 1786], "highest_polar_longitudinal_frequency_cm-1": 1778}, "ground_state": {"method": "r²SCAN", "program": "dft", "energy_above_hull_meV_per_atom": 0, "magnetic_order": "none"}, "notes_on_the_results": {"notes": ["Of the 6.39 that the ions add to the mean permittivity, 1.48 comes from the vibration at 211 cm⁻¹ (kinetic energy 39% F, 32% N and 20% Sr), 1.40 from that at 215 cm⁻¹ (52% F, 24% Sr and 20% N) and 1.12 from that at 207 cm⁻¹ (77% N, 12% B and 11% Sr). The lowest vibration that adds 0.1 or more is at 203 cm⁻¹ (51% N, 19% B, 18% F and 12% Sr), and adds 0.44. The polar vibrations' mean frequency, weighted by what each adds and taken over inverse squares, is 219 cm⁻¹.", "The lowest optical vibration's kinetic energy is 75% Sr and 21% N, and the highest one's 70% B and 30% N.", "The structure's symmetry forbids piezoelectricity."]}, "run_times": {"this_property": ["r²SCAN DFPT Γ-point phonons, permittivity and Born charges with their ground state (24 atoms, 24 k-points, further k-points of its own for the field's response): 51 s on 16 vCPUs (AMD EPYC)."]}}